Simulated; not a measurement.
{"formula": "P4O3S6", "space_group": "P2_1/m", "property": "spin–orbit splittings at the band edges", "method": {"name": "r²SCAN with spin–orbit coupling", "program": "dft", "known_error": "In our tests on 11 semiconductors with no atom heavier than tellurium, r²SCAN's split-off energies were typically 5% under the measured ones (in Carrier and Wei, arXiv:cond-mat/0403409), while its gaps are usually too narrow, and its spin splittings have had only one test against measurement (Sakano et al., arXiv:1205.3005)."}, "notes": ["The bands, and so the gap, were made self-consistent with spin–orbit coupling, with no atom moved.", "The crystal has an inversion, which with time reversal keeps every level twofold, so no band's spins are split.", "Coordinates of k are in the reciprocal axes of the conventional cell.", "The remaining notes are on the crystal's structure and ground state.", "In a crystal of molecules, the gap in r²SCAN+rVV10 was typically 35 to 45% narrower than by G₀W₀ in our tests."], "structure": {"cell": {"a": 6.554, "b": 12.172, "c": 7.035, "beta": 103.55}, "sites": [["P", "2e", 0.2022, 0.25, 0.31], ["P", "2e", 0.7121, 0.25, 0.5306], ["P", "4f", 0.319, 0.1287, 0.682], ["O", "2e", 0.2994, 0.25, 0.7707], ["O", "4f", 0.2003, 0.1473, 0.4553], ["S", "2e", 0.497, 0.25, 0.2508], ["S", "2e", 0.9768, 0.25, 0.0868], ["S", "4f", 0.2058, 0.0144, 0.8063], ["S", "4f", 0.366, 0.6102, 0.3167]], "relaxed_in": "r²SCAN+rVV10", "starting_structure": "a calculated one from the Materials Project"}, "values": {"r²SCAN_gap_without_the_coupling_eV": 3.35, "r²SCAN_gap_with_the_coupling_eV": 3.35, "valence_top_at": "zone-boundary point k = (0.5, 0, −0.5)", "conduction_bottom_at": "zone-boundary point k = (0.5, 0, −0.5)", "valence_spin_splitting_meV": 0, "valence_spin_splitting_coefficient_α_eV_Å": 0, "conduction_spin_splitting_meV": 0, "conduction_spin_splitting_coefficient_α_eV_Å": 0}, "ground_state": {"method": "r²SCAN+rVV10", "program": "dft", "energy_above_hull_meV_per_atom": 12, "magnetic_order": "none"}, "notes_on_the_results": {"notes": ["Without the coupling, neither edge is a threefold level that lies clear of the other bands, so no split-off energy is given."]}, "run_times": {"this_property": ["r²SCAN single point, 2 runs (26 atoms): 9 s (18 k-points) and 40 s (90 k-points) on 4 vCPUs.", "r²SCAN single point with band energies, 4 runs (26 atoms, 18 k-points): from 15 s (bands at 10 k-points) to 38 s (bands at 33 k-points) on 4 vCPUs, summing to 1.8 min.", "r²SCAN+SOC single point with band energies (26 atoms, 18 k-points, with a search for the band edges over many further k-points): 17 s on 16 vCPUs (AMD EPYC).", "Together these used 15 vCPU-minutes."]}}